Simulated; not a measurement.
{"formula": "ZrNbCr4", "space_group": "F-43m", "property": "Bader charges", "method": {"name": "r²SCAN, with Bader's analysis of the density", "program": "our DFT code", "known_error": "In our tests on over 100 crystals, our DFT code's and VASP's mean charges of an element differed by 0.01 e in the median, and by about 0.3 e at most, in perchlorates, where our DFT code's match a calculation with all the electrons."}, "notes": ["A Bader charge is not an oxidation state: in a salt it's usually smaller, and in an alloy it also counts how the atoms share the space.", "Our own script averages the atoms' charges, and gives any maximum of the density on a bond between two like atoms of a non-metal or metalloid to those atoms.", "Electrons between the atoms, as in an electride, count as an atom's unless the density has a maximum there.", "The remaining notes are on the crystal's structure and ground state.", "r²SCAN puts the magnetic metals Cr, Fe and Co too low in energy beside many of their compounds, so one that has been made can seem unstable, most of all where that element is among its competing phases."], "values": {"mean_charges_e": {"Zr": 1.38, "Nb": 0.64, "Cr": -0.5}, "mean_basin_volumes_Å3": {"Zr": 13.4, "Nb": 15.8, "Cr": 14.2}}, "structure": {"cell": {"a": 7.008}, "sites": [["Zr", "4a", 0, 0, 0], ["Nb", "4c", 0.25, 0.25, 0.25], ["Cr", "16e", 0.6247, 0.6247, 0.6247]], "relaxed_in": "r²SCAN", "starting_structure": "a calculated one from the Alexandria database"}, "ground_state": {"method": "r²SCAN", "program": "our DFT code", "energy_above_hull_meV_per_atom": 156, "magnetic_order": "none"}, "run_times": {"this_property": ["Our DFT code, r²SCAN single point with Bader charges (6 atoms, 1,024 k-points): 14 s on 4 vCPUs (AMD EPYC)."]}}